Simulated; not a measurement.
{"formula": "Sn2Ta2O7", "space_group": "Fd-3m", "property": "relaxed structure and ground state", "method": {"name": "HSEsol", "program": "dft", "in_general": "The crystal is relaxed with density functional theory in a plane-wave PAW code, using HSEsol, a hybrid of PBEsol with a quarter of exact exchange at short range, with spin. DFT starts from a learned potential's guess (PET-MAD or PET-OMat) where that lies near the starting structure, and from the starting structure too where the guess goes far. A few collinear magnetic orders are tried wherever a moment survives, and the relaxation keeps the starting symmetry unless such an order lowers it. All this is at 0 K, for perfectly ordered crystals, without zero-point energy, spin–orbit coupling, a Hubbard U or long-range dispersion forces. Here r²SCAN relaxes each crystal first and searches its magnetic orders. HSEsol then relaxes it again on a coarser k-mesh, and its energy is corrected to the usual mesh by the change that r²SCAN shows between the two. In HSE06, where we tested it, that leaves an error of about 2 meV per atom in an insulator, and up to 20 in a metal. Where both functionals give a crystal no moments and a gap of over 0.15 eV, and r²SCAN shows that the coarser mesh displaces its structure, that is corrected in the same way.", "caveats": ["HSEsol keeps HSE06's screening length, which HSE06's authors chose partly by its agreement with 13 solids' measured band gaps, and this crystal may have been among them."]}, "values": {"volume_Å3_per_atom": 13.34, "density_g_per_cm3": 8.05, "formation_energy_eV_per_atom": -2.274, "band_gap_eV": 2.29, "least_direct_gap_eV": 2.43, "magnetic_order": "none"}, "structure": {"origin_choice": 2, "cell": {"a": 10.549}, "sites": [["Sn", "16c", 0, 0, 0], ["Ta", "16d", 0.5, 0.5, 0.5], ["O", "8a", 0.125, 0.125, 0.125], ["O", "48f", 0.4374, 0.125, 0.125]], "relaxed_in": "HSEsol", "starting_structure": "a calculated one from the Materials Project", "before_relaxation": {"space_group": "Fd-3m", "origin_choice": 2, "cell": {"a": 10.729}, "sites": [["Sn", "16c", 0, 0, 0], ["Ta", "16d", 0.5, 0.5, 0.5], ["O", "8a", 0.125, 0.125, 0.125], ["O", "48f", 0.438, 0.125, 0.125]]}}, "notes_on_the_results": {"notes": ["Relaxed Sn₂Ta₂O₇: space group Fd-3m, 22 atoms in the primitive cell, 13.34 Å³ per atom, 8.05 g/cm³", "Neighbours: Sn has 8 O (2 at 2.28 and 6 at 2.72 Å, the nearest two 180° apart). Ta has 6 O at 1.98 Å [TaO₆ octahedron]. O1 has 4 Sn at 2.28 Å. O2 has 2 Ta at 1.98 Å (141° apart) and 2 Sn at 2.72 Å. The shortest Sn–Sn distance is 3.73 Å, Sn–Ta 3.73 Å and Ta–Ta 3.73 Å.", "Formation energy: −2.274 eV per atom, from grey Sn (space group Fd-3m), bcc Ta (space group Im-3m) and O₂ molecules.", "Magnetism: no moments.", "r²SCAN had relaxed the crystal to 13.65 Å³ per atom.", "Band gap (HSEsol): 2.29 eV, indirect, from L to Γ. The least direct gap is 2.43 eV, at L. On this structure r²SCAN's gap is 1.65 eV, and its least direct gap is 1.80 eV."]}, "run_times": {"this_calculation": ["r²SCAN single point, 4 runs (22 atoms): from 8 s (3×3×3 k-mesh, spin-polarised) to 14 s (5×5×5 k-mesh) on 4 vCPUs, summing to 39 s.", "r²SCAN relaxation (22 atoms, 3×3×3 k-mesh, 4 steps): 7 s on 4 vCPUs (AMD EPYC).", "HSEsol relaxation (22 atoms, 16 k-points, 4 steps): 77 s on 16 vCPUs (Intel Xeon).", "r²SCAN single point with band energies, 3 runs (22 atoms, 3×3×3 k-mesh): from 6 s (bands at 8 k-points) to 18 s (bands at 21 k-points) on 4 vCPUs, summing to 32 s.", "HSEsol single point with band energies (22 atoms, 3×3×3 k-mesh, bands at 2 k-points): 34 s on 16 vCPUs (AMD EPYC).", "Together these used 35 vCPU-minutes."]}}